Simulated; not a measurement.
{"formula": "Cs2ZnGe3S8", "space_group": "P2_1/c", "property": "relaxed structure and ground state", "method": {"name": "PBE+D3", "program": "dft", "in_general": "The crystal is relaxed with density functional theory in a plane-wave PAW code, using PBE+D3, with spin. That is PBE, a GGA functional, with the D3(BJ) correction for dispersion forces. DFT starts from a learned potential's guess (PET-MAD or PET-OMat) where that lies near the starting structure, and from the starting structure too where the guess goes far. A few collinear magnetic orders are tried wherever a moment survives, and the relaxation keeps the starting symmetry unless such an order lowers it. All this is at 0 K, for perfectly ordered crystals, without zero-point energy, spin–orbit coupling or a Hubbard U."}, "structure": {"cell": {"a": 7.265, "b": 16.971, "c": 15.023, "beta": 124.37}, "sites": [["Cs", "4e", 0.1618, 0.0582, 0.3894], ["Cs", "4e", 0.2144, 0.6528, 0.4417], ["Zn", "4e", 0.2057, 0.1466, 0.7402], ["Ge", "4e", 0.3024, 0.648, 0.7684], ["Ge", "4e", 0.4635, 0.0209, 0.1947], ["Ge", "4e", 0.4739, 0.6838, 0.2059], ["S", "4e", 0.1849, 0.6459, 0.8749], ["S", "4e", 0.1528, 0.5447, 0.6484], ["S", "4e", 0.1563, 0.7475, 0.1518], ["S", "4e", 0.3284, 0.0336, 0.8503], ["S", "4e", 0.3202, 0.2364, 0.3415], ["S", "4e", 0.3494, 0.1426, 0.1199], ["S", "4e", 0.3566, 0.5615, 0.1307], ["S", "4e", 0.3319, 0.1502, 0.6282]], "relaxed_in": "PBE+D3", "starting_structure": "a calculated one from the Open Quantum Materials Database", "before_relaxation": {"space_group": "P2_1/c", "cell": {"a": 7.311, "b": 17.079, "c": 14.728, "beta": 116.02}, "sites": [["Cs", "4e", 0.1329, 0.0613, 0.3893], ["Cs", "4e", 0.2206, 0.6509, 0.4546], ["Zn", "4e", 0.2406, 0.1464, 0.743], ["Ge", "4e", 0.2767, 0.6491, 0.7772], ["Ge", "4e", 0.4628, 0.0204, 0.2021], ["Ge", "4e", 0.4766, 0.6847, 0.2061], ["S", "4e", 0.1095, 0.6475, 0.8701], ["S", "4e", 0.1696, 0.5441, 0.6673], ["S", "4e", 0.1764, 0.7418, 0.175], ["S", "4e", 0.3317, 0.0344, 0.8494], ["S", "4e", 0.3411, 0.2457, 0.3546], ["S", "4e", 0.3617, 0.1408, 0.1315], ["S", "4e", 0.3883, 0.5632, 0.1346], ["S", "4e", 0.3928, 0.149, 0.6312]]}}, "values": {"volume_Å3_per_atom": 27.3, "density_g_per_cm3": 3.5, "formation_energy_eV_per_atom": -0.762, "band_gap_eV": 2.05, "least_direct_gap_eV": 2.07, "magnetic_order": "none"}, "notes_on_the_results": {"notes": ["Relaxed Cs₂ZnGe₃S₈: space group P2_1/c, 56 atoms in the primitive cell, 27.30 Å³ per atom, 3.50 g/cm³", "Neighbours: Cs1 has 10 S at 3.44 to 4.28 Å, 1 Zn at 4.14 Å and 3 Ge (1 at 4.23, 1 at 4.24 and 1 at 4.32 Å) [1 more S at 4.94 Å]. Cs2 has 10 S at 3.53 to 4.07 Å [1 more S at 4.43 Å]. Zn has 4 S (1 at 2.33 and 3 at 2.35 Å) [ZnS₄ tetrahedron, angles 106 to 112°]. Ge1, Ge2 and Ge3 have 4 S at 2.18 to 2.30 Å [GeS₄ tetrahedron, angles 96 to 117°]. S1 and S5 have 1 Ge at 2.18 to 2.20 Å, 1 Zn at 2.35 Å (Ge–S–Zn 101 to 106°) and 3 Cs (2 at 3.45 to 3.63 and 1 at 4.07 to 4.28 Å). S2 and S7 have 2 Ge at 2.25 to 2.30 Å (84 to 101° apart) and 3 Cs at 3.60 to 4.01 Å. S3 and S6 have 2 Ge at 2.24 to 2.29 Å (84 to 99° apart) and 2 Cs at 3.66 to 3.81 Å. S4 has 1 Ge at 2.18 Å, 1 Zn at 2.35 Å (Ge–S–Zn 101°) and 3 Cs (1 at 3.63, 1 at 3.69 and 1 at 3.72 Å). S8 has 1 Ge at 2.19 Å, 1 Zn at 2.33 Å (Ge–S–Zn 108°) and 1 Cs at 3.44 Å. The shortest Ge–Ge distance is 3.05 Å and Zn–Ge 3.49 Å.", "DFT ends in this structure both from the starting structure and from a learned potential's guess.", "Formation energy: −0.762 eV per atom, from bcc Cs (space group Im-3m), hcp Zn (space group P6_3/mmc), Ge (space group Fd-3m) and orthorhombic S₈ (space group Fddd).", "Magnetism: no moments survive from a start with parallel spins.", "Band gap (PBE+D3): 2.05 eV, indirect, from the zone-boundary point k = (0, 0.5, 0) to Γ. At their nearest, the two edges' k-points lie 0.19 Å⁻¹ apart. The least direct gap is 2.07 eV, at Γ. Here k is in the reciprocal axes of the conventional cell."]}, "run_times": {"this_calculation": ["The learned potential PET-MAD, first guess at the structure, which DFT may not use (56 atoms): 15 s on 4 vCPUs (Intel Xeon).", "PBE+D3 single point, 3 runs (56 atoms): from 50 s to 71 s (both of those: 8 k-points, spin-polarised) on 16 vCPUs (Intel Xeon), summing to 3.1 min.", "PBE+D3 relaxation, 4 runs (56 atoms): from 18 s (4 k-points, 6 steps) to 38 s (8 k-points, 6 steps) on 16 vCPUs, summing to 1.7 min.", "PBE+D3 single point with band energies, 3 runs (56 atoms, 8 k-points): from 22 s (bands at 10 k-points) to 35 s (bands at 33 k-points) on 16 vCPUs (AMD EPYC), summing to 86 s.", "s-dftd3, D3 dispersion energies at several volumes (56 atoms): 1 s on 4 vCPUs (Intel Xeon).", "Together these used 1.7 vCPU-hours."]}}